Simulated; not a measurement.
{"formula": "AgSbF6", "space_group": "Ia-3", "property": "vacancy", "of": {"defect": "F vacancy", "charge": 0}, "method": {"name": "r²SCAN supercell, relaxed in a fixed cell", "program": "dft", "known_error": "In 25 pure metals the vacancy's energy was 0.3 eV from the measured one on average and up to 1.1 eV off, and five vacancies other than O's in compounds with a gap were 0.2 to 1.1 eV too low; no alloy or metallic compound was checked, and of magnetic compounds only two oxides, whose O vacancies were 0.3 and 0.9 eV too high."}, "notes": ["Only the neutral defect was calculated, though in a crystal with a gap a charged one may cost less.", "The values leave out spin–orbit coupling.", "The remaining notes are on the crystal's structure and ground state.", "r²SCAN puts Cu's and Ag's filled d levels too high, so such a compound's gap is typically 1 to 2 eV too narrow, and can close.", "With spin–orbit coupling a gap in r²SCAN is usually too narrow, so it needn't be nearer the real one than the gap without."], "caution": "The crystal's structure or ground state is in some doubt; see the notes after the results.", "values": {"formation_energy_with_its_atom_put_in_its_element_eV": null, "element_as": null, "change_of_net_moment_muB": null}, "structure": {"cell": {"a": 9.72}, "sites": [["Ag", "8a", 0, 0, 0], ["Sb", "8b", 0.25, 0.25, 0.25], ["F", "48e", 0.1039, 0.1361, 0.3118]], "relaxed_in": "r²SCAN", "starting_structure": "a measured one from the Crystallography Open Database"}, "ground_state": {"method": "r²SCAN", "program": "dft", "energy_above_hull_meV_per_atom": 0, "magnetic_order": "none"}, "notes_on_the_results": {"notes": ["Its energy isn't settled. Of the 95 atoms over 5.0 Å away, it moves 1 by more than the 0.5 Å that is allowed. The largest such move is Ag's 0.50 Å, so the supercell may be too small for it, or the crystal unstable. In a supercell of 128 atoms that repeats every 13.7 Å, the calculation gave 4.09 eV for the vacancy, against F₂ molecules. The vacancy is set against the supercell relaxed without it, which lies 0.09 eV under the undistorted crystal. The cell's net moment changed by 1.00 μB. A lone vacancy's energy in this crystal may be very different, so nothing here counts as a value. A learned potential (PET-OMat) gave DFT its first guess.", "The remaining notes are on the crystal's structure and ground state.", "Learned potentials relaxed some other structures of this formula and put them higher, and DFT didn't calculate them, so one may still be lower.", "The ground state's band edges weren't searched for again with spin–orbit coupling, so its gap with that may be too wide."]}, "run_times": {"this_property": ["The learned potential PET-OMat, relaxations of a supercell with a vacancy (127 atoms, 1 defect position): 6.3 min on 16 vCPUs (AMD EPYC).", "r²SCAN relaxation in a fixed cell, 7 runs (4 k-points): from 95 s (127 atoms, 12 steps) to 3.0 min (127 atoms, spin-polarised, 6 steps) on 16 vCPUs, summing to 15 min.", "r²SCAN single point, 10 runs: from 63 s (127 atoms, 4 k-points, spin-polarised) to 3.1 min (127 atoms, 2×2×2 k-mesh, spin-polarised) on 16 vCPUs (Intel Xeon), summing to 16 min.", "r²SCAN single point, 2 runs (32 atoms): 19 s (32 k-points) and 20 s (16 k-points) on 4 vCPUs (Intel Xeon).", "Together these used 10 vCPU-hours.", "Its runs, timed or not, include those on the perfect crystal, but not any shared ones behind its element's energy."]}}